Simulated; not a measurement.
{"formula": "KLiTiSe3", "space_group": "C2/c", "property": "relaxed structure and formation energy", "method": {"name": "r²SCAN+rVV10", "program": "dft"}, "notes": ["A learned potential took the relaxation's first steps, and DFT finished it. No distortion of lower symmetry was looked for, except any that an order of spins or orbitals brings, so the crystal may be unstable against one.", "The hull is built from a list of measured and predicted phases of these elements, in the same method. Most of those were relaxed by a learned potential and then loosely by DFT, which in a few left the potential's cell as it was.", "In our tests the cohesive energies of 22 transition metals missed by 0.4 eV per atom on average, and a compound carries its elements' errors in proportion.", "A label such as Se1 counts that element's sites, in the structure's order.", "The formation energy is relative to bcc K, bcc Li, ω-Ti (lower in r²SCAN+rVV10 than its usual form) and trigonal Se.", "Our list of phases has no other structure of this formula, so none was compared."], "caution": "Some of these results are doubtful; see the notes after them.", "values": {"formation_energy_eV_per_atom": -1.401, "energy_above_hull_meV_per_atom": 17, "cohesive_energy_eV_per_atom": 4.0, "band_gap_eV": 0.88, "gap_is_direct": true, "least_direct_gap_eV": 0.88, "density_g_per_cm3": 3.68, "volume_Å3_per_atom": 24.85, "magnetic_order": "none", "dimensions_of_bonding": 3, "is_polar": false, "nearest_neighbours_Å": {"Ti–Se": 2.33, "Li–Se": 2.53, "K–Se": 3.38}, "neighbours": {"K": "8 Se at 3.38 to 3.53 Å [KSe₈ cube]", "Li": "5 Se (1 at 2.53, 2 at 2.59 and 2 at 2.78 Å) [LiSe₅ trigonal bipyramid]", "Ti": "5 Se (1 at 2.33, 2 at 2.47 and 2 at 2.59 Å) [TiSe₅ trigonal bipyramid]", "Se1": "1 Ti at 2.33 Å, 1 Li at 2.53 Å and 4 K (2 at 3.38 and 2 at 3.46 Å)", "Se2": "2 Ti at 2.47 and 2.59 Å, 2 Li at 2.59 and 2.78 Å and 2 K at 3.48 and 3.53 Å"}, "shortest_distances_of_other_pairs_Å": {"Ti–Ti": 3.69, "Li–Ti": 3.84, "Li–Li": 3.86}, "lowest_mixture_of_other_formulas": [{"formula": "K2Li2TiSe4", "space_group": "P2/c", "share_of_atoms": 0.75, "formation_energy_eV_per_atom": -1.457, "structure_is_from": "our own calculations"}, {"formula": "TiSe2", "space_group": "P-3m1", "share_of_atoms": 0.25, "formation_energy_eV_per_atom": -1.304, "structure_is_from": "the Materials Project"}], "energy_above_that_mixture_meV_per_atom": 17}, "structure": {"cell": {"a": 6.908, "b": 13.101, "c": 6.748, "beta": 102.41}, "sites": [["K", "4e", 0, 0.2473, 0.25], ["Li", "4e", 0, 0.9283, 0.25], ["Ti", "4e", 0, 0.5569, 0.25], ["Se", "4e", 0, 0.7351, 0.25], ["Se", "8f", 0.2415, 0.4617, 0.5067]], "relaxed_in": "r²SCAN+rVV10", "before_relaxation": {"source": "a calculated one, made by putting other elements into a structure from the Materials Project or the Crystallography Open Database and relaxing it with the learned potential PET-OMat", "space_group": "C2/c", "cell": {"a": 7.022, "b": 13.179, "c": 6.852, "beta": 99.92}, "sites": [["K", "4e", 0, 0.2469, 0.25], ["Li", "4e", 0, 0.9309, 0.25], ["Ti", "4e", 0, 0.5576, 0.25], ["Se", "4e", 0, 0.7357, 0.25], ["Se", "8f", 0.2395, 0.4672, 0.5028]]}}, "notes_on_the_results": {"notes": ["Through its 5 Se, Li shares edges with 2 Li and 2 Ti, and corners with 5 Ti. Through its 5 Se, Ti shares edges with 2 Li and 2 Ti, and corners with 5 Li. That count leaves out K.", "No moments survive from a start with parallel spins.", "The band gap is direct, at Γ.", "At its size, the gap in r²SCAN+rVV10 is typically 20 to 40% too narrow, by our tests, and can be under half the real one."], "on_the_method": {"known_error": "On compounds with a large volume per atom in our tests, it missed measured formation enthalpies by 0.06 eV per atom and volumes by 1.7% on average. Its competing phases and elements may have used any of our builds. Put on one zero, their energies agreed within 0.13 meV per atom in nine of ten, but about one magnetic run in fifty ended in another state."}}, "run_times": {"relaxation_and_ground_state": ["The learned potential PET-MAD, first guess at the structure, which DFT may not use (12 atoms): 11 s on 4 vCPUs (Intel Xeon).", "r²SCAN+rVV10 single point (12 atoms, 36 k-points, spin-polarised): 16 s on 4 vCPUs (AMD EPYC).", "r²SCAN+rVV10 single point, 2 runs (12 atoms): 6 s (135 k-points) and 14 s (192 k-points) on 16 vCPUs.", "r²SCAN+rVV10 relaxation (12 atoms, 80 k-points, 5 steps): 9 s on 16 vCPUs (AMD EPYC).", "r²SCAN+rVV10 single point with band energies (12 atoms, 90 k-points, bands at 145 k-points): 16 s on 16 vCPUs (AMD EPYC).", "r²SCAN+rVV10 single point with band energies (12 atoms, 90 k-points, bands at 5 k-points): 17 s on 4 vCPUs (AMD EPYC).", "Together these used 15 vCPU-minutes."]}}